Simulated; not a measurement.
{"formula": "Ag3SF", "space_group": "C2/m", "property": "effective masses", "method": {"name": "r²SCAN without spin–orbit coupling or phonons, as the bare bands' conductivity masses, averaged over each edge's carriers at 300 K", "program": "The DFT code and BoltzTraP2 26.3.1", "known_error": "Our tests don't cover masses that fail their checks, or that are from a gap under 0.1 eV."}, "notes": ["Carrier masses, by BoltzTraP2 on the DFT code's bands in r²SCAN without spin–orbit coupling, whose gap is 0.08 eV. They are averaged over the carriers in all of a band edge's valleys at 300 K, with one relaxation time. Below, k is in the reciprocal axes of the conventional cell. The figures in these notes are only a guide, and aren't given as values.", "The remaining notes are on the crystal's structure and ground state.", "r²SCAN puts Cu's and Ag's filled d levels too high, so such a compound's gap is typically 0.6 to 1.1 eV too narrow, and can close."], "caution": "Some of these results are doubtful; see the notes after them.", "structure": {"cell": {"a": 15.424, "b": 4.608, "c": 5.052, "beta": 106.02}, "sites": [["Ag", "4i", 0.0563, 0, 0.3018], ["Ag", "4i", 0.2459, 0, 0.6946], ["Ag", "4i", 0.4236, 0, 0.1089], ["S", "4i", 0.3875, 0, 0.5741], ["F", "4i", 0.1509, 0, 0.9446]], "relaxed_in": "r²SCAN", "starting_structure": "a calculated one from the Alexandria database"}, "values": {"electron_mass_mₑ": null, "hole_mass_mₑ": null}, "ground_state": {"method": "r²SCAN", "program": "dft", "energy_above_hull_meV_per_atom": 10, "magnetic_order": "none"}, "notes_on_the_results": {"notes": ["Electrons, whose edge lies at Γ: 0.076 mₑ at 11° from a, 0.33 along b and 0.42 at 11° from the normal to the ab plane, with a harmonic mean of 0.16. Their density-of-states mass, with all bands and valleys, is 0.19 mₑ. At the edge's own wavevector, the next band lies 2.54 eV higher. Among the states within 0.1 eV of the edge, that vertical distance falls to about 2.43 eV.", "Holes, whose edge lies at a point near k = (0.06, 0, −0.2): 0.22 mₑ normal to the bc plane, 1.12 along c and 1.27 along b, with a harmonic mean of 0.47. Their density-of-states mass, with all bands and valleys, is 1.03 mₑ. At the edge's own wavevector, the next band lies 0.95 eV lower. Among the states within 0.1 eV of the edge, that vertical distance falls to about 0.77 eV.", "With a gap under 0.1 eV the masses are unsure, since a slight error in the levels could close it, or change a light mass greatly.", "A check of the slopes at some points suggests that the interpolation makes the electrons about 9% too heavy."]}, "run_times": {"this_property": ["r²SCAN single point with band energies, 5 runs (10 atoms, 144 k-points): from 7 s (bands at 86 k-points) to 14 s (bands at 274 k-points) on 16 vCPUs (AMD EPYC), summing to 51 s.", "BoltzTraP2, band interpolation and Boltzmann transport (10 atoms, 2 bands, 580 irreducible k-points): 6 s on 4 vCPUs (AMD EPYC).", "Together these used 14 vCPU-minutes."]}}